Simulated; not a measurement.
{"property": "core-level binding energies and their shifts (XPS)", "surface": "bare Ir(111)", "species": "SiH3 (silyl radical), after a reaction on the surface. It is split into SiH (bonded to the surface's Ir) and 2 × H (bonded to the surface's Ir). Within the adsorbate 2 Si–H bonds opened.", "structure_from": "r²SCAN+rVV10 in our DFT code relaxed it, after a search with a learned potential. That search was for the whole adsorbate and met this product on the way, so other products may lie lower, and the barrier to it wasn't calculated. In that functional it lies at -4.89 eV from the clean slab and the free adsorbate.", "series": ["Core levels of the products of the adsorption of SiHx on bare Ir(111), changing the number of H", "Core levels of the products of the adsorption of SiH3 on the close-packed faces of bare metals, changing the metal"], "slab": "The slab was cut from the bulk crystal, with 4 atomic layers. The lowest 2 are held at the bulk's places. Here its cell has 64 Ir, Si and 3 H in all, on 1.02 nm², which makes 0.98 of the added species per nm².", "definition": "A binding energy is the energy that takes one electron out of that atom's core shell, with the other electrons relaxed and the nuclei held, as in the main line of an X-ray photoelectron spectrum (XPS). It counts from the Fermi level. For a shift from a gas, the clean face's work function is added. A shift is this line less the other, so that a positive one is a higher binding energy. Its initial-state part is the change in the depth of the shell's Kohn–Sham level without a hole, and its final-state part is the rest, which is negative where the hole is better screened. Satellites, multiplets and vibrations are left out.", "method": "Plane-wave PAW DFT in VASP 6.6.1, in r²SCAN, RPBE and PBEsol, all on that one structure, with a cutoff of 450 eV, real-space projectors, Gaussian smearing of 0.15 eV, a shifted 3×3 mesh, and the Coulomb kernel cut off across the vacuum. The PAW files are Ir, Si_GW and H. Each energy is the difference of two self-consistent total energies, with and without the hole (ΔSCF). The hole is spherical and has no spin, and the rest of the core is frozen. The runs have no spin. The electron goes to the Fermi level. Our own classical correction, for a charge and its mirror image with the calculated dipole, takes out the repulsion of the hole's periodic images. Charges are Bader's, from critic2, and count the hole's own. They're only a rough guide to a shift, since a hole makes its atom's basin swell, and the border between two atoms of one element moves easily. So a species' gain of Bader electrons overstates what the hole draws from the slab, most of all where its atom is bonded to the surface. A bond here is a distance within about 0.4 Å of the sum of two covalent radii. For H that is 0.3 Å, so a line's fragment may be named without an H that bridges to the surface.", "scale": "The calculation gives only differences, so each functional is made to match one measured line of each element, which no shift depends on: Si 2p3/2 at 107.1 eV in SiH4 gas (our estimate from the 107.3 eV that Ozaki et al., 2016 give for Si 2p, which we take for the doublet's centre); Ir 4f7/2 at 60.8 eV from the Fermi level in iridium (as given by the X-Ray Data Booklet).", "known_errors": "Our lab check was on faces of metals, clean and with atoms or small molecules. r²SCAN missed 19 measured shifts of the substrate's own top atoms by 0.07 eV on average, or 20% of their mean size (RPBE by 0.06 eV and PBEsol by 0.06 eV), and by 0.1 at most, and had the right sign in 15 of the 15 of 0.2 eV or more. It missed 34 binding energies by 0.20 eV on average, or 0.05% (RPBE by 0.26 eV and PBEsol by 0.27 eV), and by 0.7 at most. In a change of those from one species or surface to another it missed by 0.29 eV, or 23% of the changes' mean size. That met our own marks. It had no case like this one, with such a species on this sort of substrate, so these values' errors may be larger. On the molecules by which we chose the PAW files, r²SCAN's shifts differed on average from those of all-electron PySCF, whose whole core relaxes, by 0.18 eV for Si (7%; 6 molecules; 0.11 eV in the final-state part alone). No all-electron calculation has tested the frozen core of Ir. In tests on Al, Cu or Ru, a line moved by 0.02 eV on average and 0.07 at most with the holes twice as far apart, at the same coverage (6 holes, in PBEsol); by 0.01 eV on average and 0.02 at most with a finer k-mesh (6 holes, in PBEsol); by 0.04 eV on average and 0.14 at most with a cutoff of 600 eV and exact projectors (6 holes, in r²SCAN). At the top of a tall species the holes' distance moved one by 0.11 eV. No thicker slab of a metal was tested. No shift of a surface species from a free molecule was checked against measurements, and such a one also has the error of the face's vacuum level. The lines are for this coverage, and include the field of the species in the other cells. In three PBEsol tests outside metals, a quarter of the coverage moved a line by 0.14 to 0.37 eV, or 14 to 27% of the species' change to the vacuum level. A line also depends on its structure: bonds 0.02 Å shorter moved one molecule's Hf 4f by 0.22 eV.", "substrate": {"about": "Its own lines are of a hole in a supercell of 64 atoms of the bulk crystal, at the slab's calculated lattice. The scales' crystals have lattices of their own, so even a pure metal's line can differ a little from the one that sets its scale.", "binding_energy_eV": {"Ir 4f7/2": {"r²SCAN": 60.81, "RPBE": 60.81, "PBEsol": 60.81}}, "clean_face's_work_function_eV": {"r²SCAN": 5.56, "RPBE": 5.35, "PBEsol": 5.64}, "work_function_with_the_species_in_r²SCAN_eV": 5.06}, "lines": [{"line": "Si 2p3/2", "atom": "Si1", "which_is": "Si in SiH, bonded to H, and to 3 Ir of the surface", "atoms_like_it_with_itself": 1, "bond_lengths_ang": {"H": [1.48], "surface Ir": [2.28, 2.33, 2.33]}, "height_over_the_clean_face's_outermost_heavy_atom_ang": 1.7, "binding_energy_eV": {"r²SCAN": 99.78, "RPBE": 99.8, "PBEsol": 99.87}, "shifts": [{"from": "free SiH4's Si bonded to 4 H", "eV": {"r²SCAN": -1.76, "RPBE": -1.95, "PBEsol": -1.59}, "initial-state_part_in_r²SCAN_eV": 2.03, "final-state_part_in_r²SCAN_eV": -3.79}], "in_r²SCAN": {"bader_charge_without_and_with_the_hole_e": [2.01, 0.64], "species'_gain_of_bader_electrons_with_the_hole": 2.03, "correction_for_the_hole's_images_already_included_eV": 0.0}}, {"line": "Ir 4f7/2", "atom": "Ir2", "which_is": "surface Ir bonded to H and 9 Ir, and to Si of the species", "atoms_like_it_with_itself": 2, "bond_lengths_ang": {"H": [1.6], "Ir": "2.67 to 2.88", "species Si": [2.33]}, "height_over_the_clean_face's_outermost_heavy_atom_ang": 0.2, "binding_energy_eV": {"r²SCAN": 60.76, "RPBE": 60.74, "PBEsol": 60.71}, "shifts": [{"from": "the substrate's own line", "eV": {"r²SCAN": -0.05, "RPBE": -0.07, "PBEsol": -0.1}, "initial-state_part_in_r²SCAN_eV": -0.32, "final-state_part_in_r²SCAN_eV": 0.27}], "in_r²SCAN": {"bader_charge_without_and_with_the_hole_e": [-0.41, -0.52], "correction_for_the_hole's_images_already_included_eV": 0.0}}, {"line": "Ir 4f7/2", "atom": "Ir3", "which_is": "surface Ir bonded to 9 Ir, and to Si of the species", "atoms_like_it_with_itself": 1, "bond_lengths_ang": {"Ir": "2.64 to 2.88", "species Si": [2.28]}, "height_over_the_clean_face's_outermost_heavy_atom_ang": 0.1, "binding_energy_eV": {"r²SCAN": 60.44, "RPBE": 60.44, "PBEsol": 60.43}, "shifts": [{"from": "the substrate's own line", "eV": {"r²SCAN": -0.37, "RPBE": -0.37, "PBEsol": -0.38}, "initial-state_part_in_r²SCAN_eV": -0.51, "final-state_part_in_r²SCAN_eV": 0.14}], "in_r²SCAN": {"bader_charge_without_and_with_the_hole_e": [-0.52, -0.62], "correction_for_the_hole's_images_already_included_eV": 0.0}}], "agreement_of_the_functionals": {"shifts_whose_sign_they_agree_on": 2, "shifts_whose_sign_they_disagree_on": 0, "other_shifts_within_0.1_eV_of_zero_in_one_or_more": 1, "their_mean_span": "0.14 eV, or 19% of the shifts' mean size"}, "clean_face's_top_atoms'_binding_energies_in_r²SCAN_eV": ["Ir bonded to 9 Ir, 0.0 Å deep: 60.34", "Ir bonded to 12 Ir, 2.2 Å deep: 60.96"], "structure": {"about": "In Å, with z along the outward normal. The atoms with lines are numbered, and the rest of the species and the slab's nearest atoms follow.", "cell_ang": [[10.844, 0.0, 0.0], [-5.422, 9.391, 0.0], [0.0, 0.0, 20.0]], "atoms": ["Si1 0.00 0.00 0.00", "Ir2 0.11 1.73 -1.56", "Ir3 -1.32 -0.76 -1.69", "H 0.03 0.02 1.48", "H 0.15 2.22 -0.04", "H 1.99 -0.98 -0.04", "Ir 1.56 -0.77 -1.56", "Ir -3.96 -0.72 -1.76", "Ir -2.61 -3.07 -1.75", "Ir -1.26 4.01 -1.76", "Ir 1.49 4.00 -1.75", "Ir -2.59 0.07 -3.93", "Ir -1.23 -2.28 -3.92", "Ir -2.64 1.64 -1.75", "Ir 0.10 -3.10 -1.75", "Ir 0.10 0.06 -3.89", "Ir 2.86 1.65 -1.75", "Ir -1.23 2.40 -3.90", "Ir 1.45 2.39 -3.90"]}, "run_times": ["the ground state of a slab in VASP, in PBEsol and then RPBE and then r²SCAN (68 atoms): 1,434 s on 16 vCPUs (Intel Xeon).", "a core hole of a slab in VASP, in PBEsol and then RPBE and then r²SCAN, 3 runs (68 atoms): 1,475 to 1,867 s each on 16 vCPUs (AMD EPYC, Intel Xeon)."]}